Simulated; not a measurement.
{"formula": "Na2CaLaF8", "space_group": "Pmmm", "property": "magnetic ground state among collinear orders", "method": {"name": "r²SCAN", "program": "dft", "known_error": "On oxides and halides that come out as metals without a U in our tests, it told rightly whether a magnet has a net moment or is an antiferromagnet in 25 of 44, and gave moments to 32 of 38 that have no magnetic order. Its competing phases and elements may have used any of our builds. Put on one zero, their energies agreed within 0.13 meV per atom in nine of ten, but about one magnetic run in fifty ended in another state."}, "notes": ["The moments are spins alone, and a site's is that within a sphere whose radius is about 0.4 of its atom's shortest bond.", "A label such as F1 counts that element's sites, in the structure's order.", "r²SCAN can give a metal moments that are too large, or that the real one lacks, and can choose the wrong order."], "caution": "Some of these results are doubtful; see the notes after them.", "structure": {"cell": {"a": 4.037, "b": 5.264, "c": 7.973}, "sites": [["Na", "2q", 0, 0, 0.2453], ["Ca", "1f", 0.5, 0.5, 0], ["La", "1h", 0.5, 0.5, 0.5], ["F", "2m", 0, 0.2687, 0], ["F", "2n", 0, 0.2501, 0.5], ["F", "4v", 0.5, 0.2533, 0.2444]], "relaxed_in": "r²SCAN", "starting_structure": "a calculated one from the Alexandria database"}, "values": {"magnetic_order": "ferromagnetic", "kind_of_order_is_decided_in_this_method": false, "net_moment_μB_per_formula_unit": 1.0, "magnetisation_T": 0.069, "site_moments_μB": {"F1": 0.27, "F3": 0.12}, "spin_polarisation_at_fermi_level_percent": -99, "whole_band_gap_of_the_insulating_spin_eV": 7.42, "list_of_orders": [{"order": "parallel spins", "energy_meV_per_magnetic_atom": 0}, {"order": "spins opposed in none of the F1–F1 pairs at 2.83 Å, none at 4.04 Å and all at 7.97 Å", "energy_meV_per_magnetic_atom": 0.2}, {"order": "parallel spins on F1", "energy_meV_per_magnetic_atom": 0.3}, {"order": "spins opposed in none of the F1–F1 pairs at 2.83 Å, all at 4.04 Å and none at 7.97 Å", "energy_meV_per_magnetic_atom": 21}]}, "ground_state": {"method": "r²SCAN", "program": "dft", "energy_above_hull_meV_per_atom": 69}, "notes_on_the_results": {"notes": ["By their coarse meshes of k-points, the list's energies can be several meV off.", "The polarisation is averaged over about 0.1 eV, and is negative since it favours the minority spin.", "The magnetic order is undecided, since the lowest states are too close to rank with confidence. One of them has opposed spins and no net moment, and the values are for another.", "This is the lowest state found from 17 collinear starts. The list's distances and energies, per magnetic atom, are from rougher runs with fewer k-points, on the structure relaxed from parallel spins. With the full k-points, and relaxed only where that promised a gain, the best other state lies 0.2 meV per magnetic atom higher. The list leaves out further states, from +24 up. The atoms that count as magnetic here are 1/4 of the F.", "The ground state's Fermi level lies about 0.4 eV below a gap of about 6.8 eV, with 1 hole between them for every 12 atoms. It is a half-metal, with its gap in the majority spin. The crystal's carriers and moments are those of holes in its anions' p bands. A functional without exact exchange spreads such holes too far, and so can a hybrid on the same symmetric structure. A real crystal would probably trap them, on single anions or in bonds between two, and not be a magnetic metal."]}}